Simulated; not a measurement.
{"formula": "C10H11N3O2S", "space_group": "Cc", "property": "Bader charges", "method": {"name": "r²SCAN+rVV10, with Bader's analysis of the density", "program": "our DFT code", "known_error": "In our tests on over 100 crystals, our DFT code's and VASP's mean charges of an element differed by 0.01 e in the median, and by about 0.3 e at most, in perchlorates, where our DFT code's match a calculation with all the electrons."}, "notes": ["Sites are numbered by element in the order of the structure's list, and are given only where an element's atoms differ by 0.05 e or more.", "A Bader charge is not an oxidation state: in a salt it's usually smaller, and in an alloy it also counts how the atoms share the space.", "Our own script averages the atoms' charges, and gives any maximum of the density on a bond between two like atoms of a non-metal or metalloid to those atoms.", "The remaining notes are on the crystal's structure and ground state.", "In a crystal of molecules, the gap in r²SCAN+rVV10 was typically 35 to 45% narrower than by G₀W₀ in our tests."], "values": {"mean_charges_e": {"C": 0.33, "H": 0.19, "O": -1.25, "N": -0.99, "S": 0.11}, "charges_of_unlike_sites_e": {"C1": -0.12, "C2": 1.49, "C3": 1.53, "C4": -0.03, "C5": -0.03, "C6": -0.02, "C7": -0.02, "C8": -0.19, "C9": 0.36, "C10": 0.34, "H1": 0.1, "H2": 0.12, "H3": 0.5, "H4": 0.42, "H5": 0.4, "H6": 0.1, "H7": 0.08, "H8": 0.07, "H9": 0.06, "H10": 0.09, "H11": 0.1, "N1": -0.95, "N2": -0.72, "N3": -1.3}, "mean_basin_volumes_Å3": {"C": 9.2, "H": 5.1, "O": 17.3, "N": 13.7, "S": 27.3}}, "structure": {"cell": {"a": 14.913, "b": 7.372, "c": 9.557, "beta": 97.43}, "sites": [["C", "4a", 0, 0.0065, 0], ["C", "4a", 0.0083, 0.1266, 0.384], ["C", "4a", 0.0382, 0.4675, 0.8196], ["C", "4a", 0.2324, 0.1545, 0.1071], ["C", "4a", 0.2649, 0.0112, 0.0335], ["C", "4a", 0.2713, 0.3249, 0.1005], ["C", "4a", 0.3364, 0.0373, 0.9558], ["C", "4a", 0.3419, 0.3532, 0.0206], ["C", "4a", 0.3762, 0.2077, 0.9481], ["C", "4a", 0.4644, 0.0998, 0.7613], ["H", "4a", 0.0273, 0.0524, 0.6015], ["H", "4a", 0.0389, 0.1277, 0.9827], ["H", "4a", 0.069, 0.4312, 0.6188], ["H", "4a", 0.1289, 0.1426, 0.7824], ["H", "4a", 0.19, 0.3151, 0.8418], ["H", "4a", 0.1779, 0.1352, 0.17], ["H", "4a", 0.2357, 0.1229, 0.5394], ["H", "4a", 0.247, 0.4392, 0.1564], ["H", "4a", 0.3617, 0.0778, 0.4028], ["H", "4a", 0.4022, 0.026, 0.7266], ["H", "4a", 0.4843, 0.1686, 0.6694], ["O", "4a", 0.0577, 0.438, 0.9471], ["O", "4a", 0.07, 0.1149, 0.3107], ["N", "4a", 0.0784, 0.3834, 0.7199], ["N", "4a", 0.1525, 0.2654, 0.7535], ["N", "4a", 0.447, 0.2345, 0.8652], ["S", "4a", 0.3843, 0.4274, 0.5055]], "relaxed_in": "r²SCAN+rVV10", "starting_structure": "a measured one from the Crystallography Open Database"}, "ground_state": {"method": "r²SCAN+rVV10", "program": "our DFT code", "energy_above_hull_meV_per_atom": 223, "magnetic_order": "none"}, "notes_on_the_results": {"notes": ["The basins leave out 3% of the cell, where the density is under 0.001 electrons per bohr³.", "The remaining notes are on the crystal's structure and ground state.", "Its volume ends 6% smaller than in the measured structure from which it began. The calculation leaves out thermal and zero-point expansion."]}, "run_times": {"this_property": ["Our DFT code, r²SCAN+rVV10 single point with Bader charges (54 atoms, 72 k-points): 42 s on 16 vCPUs (AMD EPYC)."]}}